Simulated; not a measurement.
{"formula": "C18H24O2", "space_group": "P-1", "property": "Bader charges", "method": {"name": "r²SCAN+rVV10, with Bader's analysis of the density", "program": "our DFT code", "known_error": "In our tests on over 100 crystals, our DFT code's and VASP's mean charges of an element differed by 0.01 e in the median, and by about 0.3 e at most, in perchlorates, where our DFT code's match a calculation with all the electrons."}, "notes": ["Sites are numbered by element in the order of the structure's list, and are given only where an element's atoms differ by 0.05 e or more.", "A Bader charge is not an oxidation state: in a salt it's usually smaller, and in an alloy it also counts how the atoms share the space.", "Our own script averages the atoms' charges, and gives any maximum of the density on a bond between two like atoms of a non-metal or metalloid to those atoms.", "The remaining notes are on the crystal's structure and ground state.", "In a crystal of molecules, the gap in r²SCAN+rVV10 was typically 35 to 45% narrower than by G₀W₀ in our tests."], "structure": {"cell": {"a": 6.794, "b": 7.845, "c": 8.055, "alpha": 70.3, "beta": 66.03, "gamma": 66.89}, "sites": [["C", "2i", 0.0447, 0.2967, 0.2579], ["C", "2i", 0.0544, 0.9897, 0.5634], ["C", "2i", 0.0573, 0.8345, 0.7168], ["C", "2i", 0.1531, 0.2805, 0.3811], ["C", "2i", 0.1591, 0.1291, 0.5312], ["C", "2i", 0.3294, 0.7254, 0.0756], ["C", "2i", 0.3616, 0.2396, 0.6324], ["C", "2i", 0.4384, 0.6689, 0.2259], ["C", "2i", 0.4549, 0.1853, 0.79], ["H", "2i", 0.0436, 0.4159, 0.1399], ["H", "2i", 0.1391, 0.8219, 0.8126], ["H", "2i", 0.194, 0.8593, 0.0857], ["H", "2i", 0.2317, 0.3865, 0.3566], ["H", "2i", 0.234, 0.3789, 0.6312], ["H", "2i", 0.2574, 0.6179, 0.0869], ["H", "2i", 0.3115, 0.6519, 0.3634], ["H", "2i", 0.3194, 0.1731, 0.9226], ["H", "2i", 0.4523, 0.7441, 0.9368], ["H", "2i", 0.4194, 0.9545, 0.2115], ["H", "2i", 0.4328, 0.4697, 0.7812], ["H", "2i", 0.4958, 0.2455, 0.498], ["O", "2i", 0.26, 0.1002, 0.6562]], "relaxed_in": "r²SCAN+rVV10", "starting_structure": "a measured one from the Crystallography Open Database"}, "values": {"mean_charges_e": {"C": 0.1, "H": 0.02, "O": -1.16}, "charges_of_unlike_sites_e": {"C1": -0.05, "C2": -0.01, "C3": -0.04, "C4": -0.03, "C5": 0.54, "C6": -0.02, "C7": 0.46, "C8": 0.03, "C9": 0.03, "H1": 0.03, "H2": 0.07, "H3": 0.02, "H4": 0.06, "H5": 0.02, "H6": -0.01, "H7": 0.0, "H8": 0.01, "H9": 0.01, "H10": 0.02, "H11": -0.01, "H12": 0.03}, "mean_basin_volumes_Å3": {"C": 9.2, "H": 6.6, "O": 13.9}}, "ground_state": {"method": "r²SCAN+rVV10", "program": "our DFT code", "energy_above_hull_meV_per_atom": 119, "magnetic_order": "none"}, "notes_on_the_results": {"notes": ["The remaining notes are on the crystal's structure and ground state.", "Its volume ends 7% smaller than in the measured structure from which it began. The calculation leaves out thermal and zero-point expansion."]}, "run_times": {"this_property": ["Our DFT code, r²SCAN+rVV10 single point with Bader charges (44 atoms, 120 k-points): 24 s on 16 vCPUs (AMD EPYC)."]}}